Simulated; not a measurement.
{"material": "amorphous Hf₆₁La₂₉Al₁₀ oxide", "family": "amorphous high-κ oxides", "design": {"base": "Hf", "second": "Al", "second_percent": 10, "third": "La", "third_percent": 29, "fourth": null, "fourth_percent": 0, "nitrogen": 0}, "nominal_atomic_percent": {"Al": 3.57, "Hf": 21.75, "La": 10.34, "O": 64.35}, "method": "The learned potential PET-MAD-S 1.6 cooled 6 melts of about 100 atoms (starting temperature 4200 to 4500 K) at 93 to 99 K/ps, with its pressure corrected to DFT's, to 45% of their starting temperature, and then to 300 K in a few ps. r²SCAN+rVV10 then relaxed each glass's atoms and volume at 0 K. Springs kept the hot anions from pairing. So fast a quench leaves more disorder than a real glass has, and the composition may really crystallise or unmix. VASP then calculated the cells in r²SCAN+rVV10 at one k-point, without spin. A cell counts as relaxed if no force is over 0.15 eV/Å. A learned potential proposes how the ions follow a strain or a field, and directions in which it slides are pinned. That can leave one cell's modulus a fifth too high. The moduli are Voigt's averages, an upper bound. Neighbours are counted within 1.32 times the cation's usual distance to its three nearest anions, and their means are over the cations. The mean bond length averages each kind of bond's median. The formation energy is from the elements' crystals and molecules, whose runs had their own cutoff and k-meshes, with no correction. The electrons' responses are plain r²SCAN's. The spectrum is of independent electrons on a finer mesh, with the empty bands raised by HSE06's shift. Tauc's line is fitted where α is 30,000 to 200,000 per cm, and no gap is given where it ends well below the cells' lowest transitions. The index is at 633 nm, from ε∞ in a finite field, with that spectrum's dispersion.", "check_against_measurements": {"summary": "Against measurements on dense films and bulk glasses of oxides and oxynitrides, this method's mean error, and its root-mean-square error in a change, were: density 1% low and 5% (45 cases); Young's modulus 18% low and 21% (29 cases); index 1% high and 3% (34 cases); dielectric constant κ 3% low and 37% (76 cases); Tauc gap 13% low and 23% (31 cases, and 1 with no value). Over amorphous materials of all sorts, they were 1% high and 2% for 50 bond lengths, and 1% high and 13% for 53 coordination numbers. No formation energy or thermal conductivity was compared.", "properties": {"density": {"bar": "met", "least_change_taken_as_resolved": "12%"}, "Young's modulus": {"bar": "missed, with an error in a change of 21% (23% among films), against a bar of 11% and 64% for predicting no change", "least_change_taken_as_resolved": "26%"}, "refractive index": {"bar": "missed, with an error in a change of 4.1% among films, against a bar of 3.5% and 19% for predicting no change", "least_change_taken_as_resolved": "7%"}, "dielectric constant κ": {"bar": "missed, with an error in a change of 37% (45% among films), against a bar of 15% and 90% for predicting no change", "least_change_taken_as_resolved": "57%"}, "Tauc gap": {"bar": "missed, with an error in a change of 23%, against a bar of 9% and 39% for predicting no change", "least_change_taken_as_resolved": "26%"}, "mean bond length": {"bar": "missed, with an error in a change of 2.7% among films, against a bar of 2% and 22% for predicting no change", "least_change_taken_as_resolved": "4%"}, "mean coordination number": {"bar": "missed, with an error in a change of 13% (15% among films), against a bar of 10% and 69% for predicting no change", "least_change_taken_as_resolved": "17%"}}}, "density_g_per_cm3": {"mean": 7.876, "standard_error": 0.05, "cells": 6}, "youngs_modulus_gpa": {"mean": 119.454, "standard_error": 2.92, "cells": 6}, "refractive_index": {"mean": 2.035, "standard_error": 0.01, "cells": 4}, "static_dielectric_constant": {"mean": 20.364, "standard_error": 1.239, "cells": 4}, "tauc_gap_ev": {"mean": 5.515, "standard_error": 0.055, "cells": 4}, "mean_coordination": {"mean": 6.372, "standard_error": 0.037, "cells": 6}, "mean_bond_length_angstrom": {"mean": 2.211, "standard_error": 0.005, "cells": 6}, "formation_energy_ev_per_atom": {"mean": -3.705, "standard_error": 0.008, "cells": 6}, "reuss_lower_bound_on_youngs_modulus_gpa": 108.723, "neighbours": {"Al": {"O": {"number": 4.364, "median_distance_angstrom": 1.782}}, "Hf": {"O": {"number": 6.229, "median_distance_angstrom": 2.094}}, "La": {"O": {"number": 7.387, "median_distance_angstrom": 2.509}}, "O": {"Al": {"number": 0.247, "median_distance_angstrom": 1.782}, "Hf": {"number": 2.103, "median_distance_angstrom": 2.094}, "La": {"number": 1.18, "median_distance_angstrom": 2.509}}}, "spectrum": {"note": "Near and below the gap it includes the defect states that so fast a quench leaves.", "photon_energy_ev": [4.5, 5.0, 5.5, 6.0, 6.5, 7.0, 7.5, 8.0, 8.5], "epsilon_2": [0.0, 0.002, 0.059, 0.335, 1.209, 2.81, 4.062, 4.596, 4.867]}, "notes_on_the_results": {"remarks": ["HSE06's highest filled and lowest empty levels at Γ, which may be a defect's, lie 5.08, 5.21, 5.24, 5.00 eV apart in the cells. It puts the six levels on each side of the gap 1.15 eV further apart, on average, than r²SCAN does.", "Tauc's line is fitted to the cells' mean r²SCAN spectrum of independent electrons, raised by that much, where α is 30,000 to 200,000 cm⁻¹. α first reaches 10,000 cm⁻¹ at 5.60 eV and 100,000 cm⁻¹ at 6.35 eV.", "The cells' own indices are 2.041, 2.051, 2.006, 2.043, and those cells' mean density is 7.882 g/cm³."]}, "run_times": ["melt and quench on the learned potential PET-MAD-S 1.6 (with VASP's single points, to correct its pressure), 6 runs (98 to 101 atoms): 5,748 to 10,222 s each on 4 vCPUs (AMD EPYC).", "r²SCAN+rVV10 relaxation in VASP, 6 runs (98 to 101 atoms): 624 to 1,621 s each on 16 vCPUs (AMD EPYC, Intel Xeon).", "r²SCAN response to a field in VASP, 4 runs (101 atoms): 3,114 to 3,673 s each on 16 vCPUs (AMD EPYC).", "r²SCAN+rVV10 force constants in VASP, 4 runs (101 atoms): 984 to 1,281 s each on 16 vCPUs (AMD EPYC).", "r²SCAN+rVV10 elastic constants in VASP, 6 runs (98 to 101 atoms): 1,661 to 3,575 s each on 16 vCPUs (AMD EPYC).", "HSE06 levels in VASP, 4 runs (101 atoms): 334 to 694 s each on 16 vCPUs (AMD EPYC).", "r²SCAN optical spectrum in VASP, 4 runs (101 atoms): 943 to 1,307 s each on 16 vCPUs (AMD EPYC)."]}